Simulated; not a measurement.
{"material": "Fm-3m LaS(100) on Fm-3m NdSe(100)", "family": "joints between two conductors", "design": {"substrate": "NdSe", "film": "LaS", "fit": 1}, "method": "One abrupt interface between two stoichiometric slabs in vacuum, at 0 K, with the film strained to the substrate. Indices are on the axes of each space group's standard setting. Each crystal was relaxed beforehand in r²SCAN+rVV10 in VASP. The learned potential PET-MAD ranked its faces and endings, and with D3 chose the arrangement, and but for magnetic metals and some other magnets set the film's thinning and inner displacements and each slab's far face, which DFT holds as they are. r²SCAN+rVV10 in our DFT code (PAW, 480 eV, dipole correction) relaxed up to 6 Å on each side of the interface, and the same atoms of each slab alone, for up to three pairs of endings. The values are those of the pair with the highest work of separation less the cost of its two cuts, which is the potential's less what the bare slabs gain in DFT.", "check_against_measurements": {"summary": "The works were compared with published values for 30 pairs. The 6 pairs of solid elements, whose values rest on estimated surface energies, were 0.27 J/m² off (root mean square), but the 24 of a metal on a carbide, nitride or boride, mostly measured as liquid drops and then raised by 28% (the median by which the solid metals' calculated surface energies exceed their liquids' measured surface tensions), were 1.3 J/m² too high on average, and their differences hardly beat predicting none (1.15 against 1.26 J/m²). The work functions of 41 faces, nearly all of elements, were 0.31 eV off, and 0.11 eV too low on average. Works between other compounds, and the distance, are unchecked. About a fifth of the library was added after this comparison: most of its magnets, ordered alloys and semimetals, every crystal of over 24 atoms, and those with Pr, Nd or a noble gas.", "properties": {"work of separation": {"bar": "missed, with an error in a change of 1.18 J/m², against a bar of 0.45 and 1.44 for predicting no change", "least_change_taken_as_resolved": "1.45 J/m²"}, "contact potential": {"bar": "missed, with an error in a change of 0.41 eV, against a bar of 0.30 and 0.82 for predicting no change", "least_change_taken_as_resolved": "0.45 eV"}}}, "warnings": ["The 4f electrons of Nd are held in the core, as for a trivalent atom, by pslibrary's PAW files with an added f projector that was set by agreement with VASP.", "Nothing tests how far the two crystals would react in time, or whether this interface could be grown. Other faces, endings or oxygen contents can give very different values."], "substrate": {"formula": "NdSe", "space_group": "Fm-3m", "lattice_lengths_A": [5.956, 5.956, 5.956], "face": "(100)", "cells_in_the_ending": 1, "outer_planes_before_relaxing": "NdSe, NdSe at 3.0 Å", "on_the_relaxed_bare_face": "each element's outermost atom lies at a depth of 0.0 Å for Se and 0.4 Å for Nd", "bare_work_function_eV": 2.63}, "film": {"formula": "LaS", "space_group": "Fm-3m", "lattice_lengths_A": [5.866, 5.866, 5.866], "face": "(100)", "cells_in_the_ending": 1, "outer_planes_before_relaxing": "LaS, LaS at 2.9 Å", "on_the_relaxed_bare_face": "each element's outermost atom lies at a depth of 0.0 Å for S and 0.3 Å for La", "note": "The lattice lengths are the unstrained crystal's, and the bare levels the strained film's.", "bare_work_function_eV": 2.07}, "fit": "1 cell of LaS(100) on 1 of NdSe(100), with [01-1] along [011], in 17.7 Å² and 16 atoms; the film is strained by +1.5% and +1.5% in the plane and −0.4% along its normal", "values": {"work_of_separation_J_per_m2": 1.65, "shortest_distance_across_A": 2.86, "contact_potential_eV": -0.57}, "standard_errors": {}, "definitions": {"work_of_separation_J_per_m2": "The energy to part the interface into two relaxed slabs, with the film still strained.", "shortest_distance_across_A": "The shortest distance between an atom of the substrate and one of the film.", "contact_potential_eV": "The film's work function less the substrate's, on the bare faces that join."}, "search": ["the learned potential PET-MAD, with D3's dispersion, relaxed 32 placings, and has a work of separation of 1.50 J/m² for this one", "NdSe ends, before relaxing and in one cell of its face, in NdSe, NdSe at 3.0 Å", "LaS ends, before relaxing and in one cell of its face, in LaS, LaS at 2.9 Å", "the potential has no spin, and was given La in place of Nd"], "other_endings": [], "bonding": "shortest distance across 2.86 Å (S–Nd, the film's atom first); contacts within 1.17 times their covalent radii and 0.7 Å of both atoms' shortest: S–Nd 5.6 per nm² at 2.86 Å, La–Se 5.6 per nm² at 3.01 Å", "structure": {"cell_A": [[4.212, 0.0, 0.0], [0.0, 4.212, 0.0], [0.0, 0.0, 34.56]], "symbols": "Nd Se Nd Se Nd Se Nd Se La S La S La S La S", "substrate_atoms": 8, "positions_from_the_learned_potential_A": [[2.1, 2.11, 7.02], [4.21, 0.01, 6.7], [4.21, 0.0, 9.89], [2.11, 2.11, 9.93], [2.1, 2.11, 12.93], [4.21, 0.0, 12.98], [4.2, 0.01, 16.06], [2.1, 2.11, 15.98], [4.2, 0.0, 27.62], [2.1, 2.11, 27.86], [2.1, 2.11, 24.84], [4.2, 0.0, 24.83], [4.2, 0.01, 21.93], [2.1, 2.11, 21.92], [2.1, 2.11, 19.02], [4.2, 0.01, 18.99]], "relaxed_positions_A": [[2.1, 2.11, 7.02], [4.21, 0.01, 6.7], [4.21, 0.0, 9.89], [2.11, 2.11, 9.93], [2.1, 2.11, 12.85], [4.21, 0.0, 12.9], [4.2, 0.0, 15.94], [2.1, 2.11, 15.79], [4.2, 0.01, 27.41], [2.1, 2.11, 27.65], [2.1, 2.11, 24.63], [4.2, 0.01, 24.62], [4.2, 0.01, 21.73], [2.1, 2.11, 21.71], [2.1, 2.11, 18.8], [4.2, 0.0, 18.8]], "largest_force_eV_per_A": 0.011}, "run_times": ["structure search with the learned potential PET-MAD and D3 (16 atoms): 85 s on 16 vCPUs (AMD EPYC).", "r²SCAN+rVV10 relaxation of a slab in our DFT code, 3 runs (8 to 16 atoms): 27 to 63 s each on 16 vCPUs (Intel Xeon).", "r²SCAN+rVV10 single point of a slab in our DFT code, 3 runs (8 to 16 atoms): 11 to 22 s each on 16 vCPUs (AMD EPYC, Intel Xeon)."]}